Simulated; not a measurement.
{"formula": "ZnIn2TeSe3", "space_group": "P1", "property": "surface energy and band edges", "of": {"face": "(1 -1 0)", "terminations": ["Se, with In at 0.10 Å and Zn at 0.22 Å beneath it as cut", "Te, with In at 0.10 Å beneath it as cut"]}, "method": {"name": "r²SCAN+rVV10 on a slab", "program": "dft"}, "notes": ["The cut breaks 4.2 In–Se (2.61 Å) and 2.1 Zn–Te (2.64 Å) bonds per nm², for the two new faces together.", "The slab's two sides differ, so its energy and stress are their means, and any pair of numbers is in the order of the terminations.", "The slab is bare and stoichiometric. A learned potential (PET-OMat) chose its cut.", "The values leave out spin–orbit coupling.", "The remaining notes are on the crystal's structure and ground state.", "The gap in r²SCAN+rVV10 is typically 20 to 30% too narrow, by our tests."], "caution": "Some of these results are doubtful; see the notes after them.", "values": {"mean_surface_energy_J_per_m2": null, "ionisation_energy_eV": null, "electron_affinity_eV": null}, "structure": {"cell": {"a": 5.817, "b": 5.836, "c": 7.105, "alpha": 113.3, "beta": 113.18, "gamma": 90.82}, "sites": [["Zn", "1a", 0, 0, 0], ["In", "1a", 0.2588, 0.7745, 0.5139], ["In", "1a", 0.4881, 0.5154, 0.0026], ["Te", "1a", 0.8619, 0.3536, 0.2822], ["Se", "1a", 0.0892, 0.1414, 0.7466], ["Se", "1a", 0.385, 0.9214, 0.26], ["Se", "1a", 0.6464, 0.6243, 0.7455]], "relaxed_in": "r²SCAN+rVV10", "starting_structure": "a calculated one from the Open Quantum Materials Database", "slab": {"atoms": 42, "thickness_A": 24.9, "surface_cell": {"a": 7.1, "b": 7.22, "gamma": 110.3}}}, "ground_state": {"method": "r²SCAN+rVV10", "program": "dft", "energy_above_hull_meV_per_atom": 9, "magnetic_order": "none"}, "notes_on_the_results": {"notes": ["As cut, the slab has an electric field inside, from a polar cut or from charge that passes between its sides, and it wasn't relaxed. Another termination of this face needn't have one. Such a field tilts a slab's levels, and makes its energy depend on its thickness. So its figures are unreliable, and none is given as a value."], "on_the_method": {"known_error": "None applies, since it gives no value."}}, "run_times": {"this_property": ["The learned potential PET-OMat, first guess at the structure, which DFT may not use (7 atoms): 10 s on 4 vCPUs (AMD EPYC).", "The learned potential PET-OMat, screening and relaxations of candidate slabs, 6 runs (at most 128 atoms): from 55 s (1 face) to 4.2 min (14 faces) on 16 vCPUs (AMD EPYC), summing to 10 min.", "r²SCAN+rVV10 single point, 34 runs: from 9 s (14 atoms, 40 k-points) to 4.7 min (56 atoms, 50 k-points, cell with vacuum) on 16 vCPUs (AMD EPYC), summing to 41 min.", "r²SCAN+rVV10 single point, 6 runs (7 atoms): from 10 s to 13 s (both of those: 60 k-points) on 4 vCPUs (AMD EPYC), summing to 69 s.", "r²SCAN+rVV10 relaxation in a fixed cell, 2 runs (6 k-points, cell with vacuum): 78 s (42 atoms, 7 steps) and 3.6 min (56 atoms, 17 steps) on 16 vCPUs (AMD EPYC).", "r²SCAN+rVV10 single point with band energies (56 atoms, 15 k-points, bands at 22 k-points, cell with vacuum): 3.2 min on 16 vCPUs (AMD EPYC).", "r²SCAN+rVV10 single point with band energies, 2 runs (7 atoms, bands at 1 k-point): 8 s (45 k-points) and 16 s (100 k-points) on 4 vCPUs (AMD EPYC).", "HSE06 single point with band energies (7 atoms, 100 k-points, bands at 2 k-points): 40 s on 16 vCPUs (AMD EPYC).", "HSE06 single point (42 atoms, 6 k-points, cell with vacuum): 3.3 min on 16 vCPUs (AMD EPYC).", "Together these used 17 vCPU-hours.", "These runs were for 11 cuts of its faces together."]}}